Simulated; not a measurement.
{"formula": "CaCuP4O12", "space_group": "C2/c", "property": "surface energy and band edges", "of": {"face": "(0 0 1)", "terminations": ["2 O, with O at 0.32 Å beneath it as cut", "2 O, with O at 0.16 Å beneath it as cut"]}, "method": {"name": "r²SCAN on a slab, with HSE06 for the band edges that are marked so", "program": "dft", "known_error": "Magnets with a gap are untested, and on ten faces of other crystals ionisation energies were on average 0.8 eV too low in r²SCAN and 0.4 eV off in HSE06, and up to 1.7 and 1.1 too low."}, "notes": ["The cut parts groups that share a corner in the crystal, and leaves the bridging O on only one of them. Such a face may bond again in a way that wasn't found, and lie much lower.", "The slab was started in the crystal's magnetic order, and no other was tried at the face.", "The band edges are the crystal's own, and leave out the face's states in the gap, which either side may hold.", "The moments are sizes, for each element's outermost atoms, however deep those lie. Each is within a sphere whose radius is about 0.4 of its atom's shortest bond, so a change in that bond at the face changes the value by that alone.", "The slab's two sides differ, so its energy and stress are their means, and any pair of numbers is in the order of the terminations.", "The slab's atoms weren't shaken in DFT, so any distortion that orders the orbitals at the face may have been missed. In our tests with a U on six faces whose ions have a choice of orbitals, shaking lowered two surface energies, by 12 and 23%.", "The slab is bare and stoichiometric. A learned potential (PET-OMat) chose its cut and starting positions, from which r²SCAN relaxed it, with its middle held. A reconstruction may have been missed.", "The remaining notes are on the crystal's structure and ground state.", "r²SCAN can choose the wrong magnetic order, or give one to a crystal that really has none."], "caution": "Some of these results are doubtful; see the notes after them.", "values": {"mean_surface_energy_J_per_m2": 0.61, "ionisation_energy_eV": [8.18, 7.31], "electron_affinity_eV": [7.02, 6.14], "ionisation_energy_hse06_eV": [9.9, 9.12], "electron_affinity_hse06_eV": [5.75, 4.97], "empty_surface_states_below_conduction_bottom_eV": 0.25, "mean_tensile_surface_stress_averaged_over_directions_N_per_m": 0.3, "outer_atoms_move_out_from_slab_middle_A": [{"O": {"least": -0.29, "greatest": 0.89}}, {"O": {"least": -0.12, "greatest": 0.19}}], "moment_within_spheres_of_topmost_atoms_μB": [{"Cu": 0.69}, {"Cu": 0.73}], "their_moment_within_spheres_in_the_crystal_μB": [{"Cu": 0.75}, {"Cu": 0.75}]}, "structure": {"cell": {"a": 12.23, "b": 8.672, "c": 9.71, "beta": 117.7}, "sites": [["Ca", "4e", 0, 0.5538, 0.25], ["Cu", "4c", 0.25, 0.25, 0], ["P", "8f", 0.0063, 0.2182, 0.4704], ["P", "8f", 0.1917, -0.0027, 0.6909], ["O", "8f", 0.0436, 0.3594, 0.4194], ["O", "8f", 0.0488, 0.2327, 0.9206], ["O", "8f", 0.0872, 0.1201, 0.1791], ["O", "8f", 0.1235, 0.1056, 0.5427], ["O", "8f", 0.2146, 0.4074, 0.8391], ["O", "8f", 0.2417, 0.0825, 0.8388]], "relaxed_in": "r²SCAN", "starting_structure": "a calculated one from the Materials Project", "slab": {"atoms": 108, "thickness_A": 25.8, "surface_cell": {"a": 7.5, "b": 7.5, "gamma": 109.3}}}, "ground_state": {"method": "r²SCAN", "program": "dft", "energy_above_hull_meV_per_atom": 12, "magnetic_order": "antiferromagnetic"}, "notes_on_the_results": {"notes": ["Relaxing forms new P–O bonds of 1.63 Å in place of severed ones.", "It moves O atoms by up to 2.8 Å, so the values are of a face that has rearranged, and may no longer end as it was cut.", "The cut breaks 3.8 Ca–O (2.24 to 2.37 Å), 3.8 Cu–O (1.97 to 2.10 Å) and 3.8 P–O (1.59 to 1.61 Å) bonds per nm², for the two new faces together.", "The remaining notes are on the crystal's structure and ground state.", "Without a U, the gap in r²SCAN of a compound with moments on an open d shell can be several times too narrow."]}, "run_times": {"this_property": ["The learned potential PET-OMat, first guess at the structure, which DFT may not use (36 atoms): 14 s on 4 vCPUs (AMD EPYC).", "The learned potential PET-OMat, screening and relaxations of candidate slabs, 5 runs: from 2.9 min (at most 96 atoms, 1 face) to 19 min (at most 200 atoms, 10 faces) on 16 vCPUs (AMD EPYC), summing to 35 min.", "r²SCAN single point, 24 runs (spin-polarised): from 16 s (36 atoms, 36 k-points) to 19 min (108 atoms, 48 k-points, cell with vacuum) on 16 vCPUs (AMD EPYC), summing to 89 min.", "r²SCAN single point (180 atoms, 32 k-points, spin-polarised, cell with vacuum): 37 min on 32 vCPUs (Intel Xeon).", "r²SCAN relaxation in a fixed cell, 4 runs (spin-polarised, cell with vacuum): from 2.4 min (72 atoms, 9 k-points, 13 steps) to 3.4 min (108 atoms, 9 k-points, 8 steps) on 16 vCPUs (AMD EPYC), summing to 12 min.", "r²SCAN single point with band energies, 3 runs (spin-polarised): from 14 s (36 atoms, 18 k-points, bands at 1 k-point) to 5.3 min (108 atoms, 16 k-points, bands at 20 k-points, cell with vacuum) on 16 vCPUs (AMD EPYC), summing to 9.3 min.", "HSE06 single point with band energies (36 atoms, 18 k-points, bands at 4 k-points, spin-polarised): 93 s on 16 vCPUs (AMD EPYC).", "HSE06 single point, 2 runs (72 atoms, spin-polarised, cell with vacuum): 6.3 min (9 k-points) and 7.2 min (6 k-points) on 16 vCPUs (AMD EPYC).", "Together these used 62 vCPU-hours.", "These runs were for 6 cuts of its faces together."]}}